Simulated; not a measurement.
{"formula": "Ra2CmMoO6", "space_group": "I4/mmm", "property": "electric field gradients and quadrupole couplings", "method": {"name": "r²SCAN+U (U = 2.7 eV on Mo)", "program": "dft", "known_error": "In our tests on 74 crystals, none a known magnet or with a U, 83 quadrupole couplings lay typically 10% from the measured ones, but small ones can be far off, and in four salts with nearly degenerate d orbitals Fe's Mössbauer splittings were mostly 1.6 to 3 times too large."}, "notes": ["The gradients are for atoms at rest. Vzz is the tensor's principal value of largest size. A coupling is the size of eQVzz/h, for the isotope's tabulated quadrupole moment Q (Stone, IAEA, INDC(NDS)-0833, 2021). A site's number counts its element's sites in the structure's order.", "Spin–orbit coupling is left out, which can move the gradients at and beside Cm. In our tests it moved some heavy elements' by next to nothing, and Bi's in Bi₂Se₃ by over half.", "We haven't compared a gradient at Ra with measurement, so the known error doesn't cover it.", "The gradients are those of the magnetic state, whose order, uneven filling of the orbitals or slight distortion can give a site a gradient or an asymmetry that the structure's symmetry forbids. Where it makes a site's atoms differ, the largest is given. An NQR line leaves out the hyperfine field of that order, which would split it.", "The remaining notes are on the crystal's structure and ground state.", "Nearly all the compounds of Cm and Ra from which the hull is built are copies of like elements' compounds, so a missing competing phase is likelier than usual.", "The gap in r²SCAN+U may be too narrow, but a U on Mo or W can also open a gap in a crystal that is really a metal.", "r²SCAN+U can choose the wrong magnetic order, or give one to a crystal that really has none."], "caution": "The crystal's structure or ground state is in some doubt; see the notes after the results.", "values": {"sites": {"Ra": {"Vzz_1e21_V_per_m2": -8.41, "asymmetry": 0.0}, "Cm": {"Vzz_1e21_V_per_m2": null}, "Mo": {"Vzz_1e21_V_per_m2": 6.0, "asymmetry": 0.0, "isotope": "95Mo", "quadrupole_coupling_size_MHz": 3.19, "highest_NQR_line_MHz": 0.957}, "O1": {"Vzz_1e21_V_per_m2": -0.36, "asymmetry": 0.0, "Vzz_axis": "along c (towards a neighbouring Mo)", "isotope": "17O", "quadrupole_coupling_size_MHz": 0.223, "highest_NQR_line_MHz": 0.067}, "O2": {"Vzz_1e21_V_per_m2": -2.58, "asymmetry": 0.66, "Vzz_axis": "at right angles to c", "isotope": "17O", "quadrupole_coupling_size_MHz": 1.6, "highest_NQR_line_MHz": 0.447}}}, "structure": {"cell": {"a": 6.132, "c": 8.504}, "sites": [["Ra", "4d", 0, 0.5, 0.25], ["Cm", "2a", 0, 0, 0], ["Mo", "2b", 0, 0, 0.5], ["O", "4e", 0, 0, 0.2748], ["O", "8h", 0.2662, 0.2662, 0]], "relaxed_in": "r²SCAN+U (U = 2.7 eV on Mo)", "starting_structure": "a guess, made by putting other elements into another crystal's structure, with its cell estimated from like compounds, by learned potentials and a fit to DFT's volumes"}, "ground_state": {"method": "r²SCAN+U", "program": "dft", "energy_above_hull_meV_per_atom": 0, "magnetic_order": "antiferromagnetic"}, "notes_on_the_results": {"notes": ["In 10²¹ V/m², Vzz comes out as +14.5 (asymmetry 0.00) at Cm. That isn't given as a value, since the f shell may be partly filled, and this calculation can't be relied on for which of its orbitals are filled.", "By Löwdin's projections, O1's p orbital along the axis of Vzz holds 1.62 electrons, and the two across it 1.64 each on average; O2's p orbital along the axis of Vzz holds 1.70 electrons, and the two across it 1.63 each on average. These counts move charge from anions to cations, so they compare only between sites with like neighbours, and to about 0.03 electron. In our tests an imbalance of under 0.2 electron followed the gradient poorly.", "The remaining notes are on the crystal's structure and ground state.", "The crystal's relaxation began in space group P-1 with 10 atoms in the primitive cell, and ended within 0.03 Å of the higher symmetry of space group I4/mmm.", "The electrons with a U may settle in several states, and this is the lowest that a search found in this cell."]}, "run_times": {"this_property": ["r²SCAN+U single point with electric field gradients (20 atoms, 108 k-points, spin-polarised): 45 s on 16 vCPUs (Intel Xeon).", "r²SCAN+U single point (20 atoms, 108 k-points, spin-polarised): 86 s on 16 vCPUs (Intel Xeon).", "Together these used 35 vCPU-minutes."]}}